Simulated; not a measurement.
{"formula": "Cs2MnI6", "space_group": "Fm-3m", "property": "magnetocrystalline anisotropy and orbital moments", "method": {"name": "r²SCAN with spin–orbit coupling, by second variation with a local stand-in for r²SCAN's exchange–correlation kernel in the spins' response", "program": "dft", "known_error": "On 20 ferromagnetic metals in our tests, given their measured structures and orders, it had the measured easy direction for 15 and the anisotropy constant within a factor of two for 10, but another order can reverse its sign."}, "notes": ["These values belong to the calculated collinear order, which may well not be the real one, and another order would have others.", "The finest k-mesh has 125 points, with 197 empty bands and a smearing of 0.1 eV.", "By its cubic symmetry the crystal has no anisotropy of second order.", "The remaining notes are on the crystal's structure and ground state.", "r²SCAN+U+rVV10 can choose the wrong magnetic order, or give one to a crystal that really has none."], "caution": "The crystal's structure or ground state is in some doubt; see the notes after the results.", "values": {"anisotropy_constant_MJ_per_m3": null}, "structure": {"cell": {"a": 11.323}, "sites": [["Cs", "8c", 0.25, 0.25, 0.25], ["Mn", "4a", 0, 0, 0], ["I", "24e", 0.245, 0, 0]], "relaxed_in": "r²SCAN+U+rVV10 (U = 1.7 eV on Mn)", "starting_structure": "a calculated one from the Alexandria database"}, "ground_state": {"method": "r²SCAN+U+rVV10", "program": "dft", "energy_above_hull_meV_per_atom": 72, "magnetic_order": "ferromagnetic", "kind_of_order_is_decided_in_this_method": false}, "notes_on_the_results": {"notes": ["None of the figures below is given as a value, since it is an oxide or a halide that comes out as a metal, which is often false and then spoils the anisotropy.", "Spin–orbit coupling is added to the collinear state by second variation. In r²SCAN the spin moments within atomic spheres are Mn 3.84, I −0.10 μB. This calculation leaves out the U, so its moments and gap differ from the ground state's. The net spin moment gives μ₀M = 0.10 T.", "Orbital moments within atomic spheres, in second variation, with the spins along a, and positive where parallel to the atom's spin: Mn 0.069; I 0.030 μB.", "The remaining notes are on the crystal's structure and ground state.", "The magnetic order is undecided, since the orders that were compared may have ended in different structures or states.", "The crystal comes out as a metal with its U, which suits insulators: a U favours moments, and an order of charges or orbitals that would open a gap can be missed."]}, "run_times": {"this_property": ["r²SCAN single point with force-theorem magnetic anisotropy (9 atoms, 5×5×5 k-mesh, spin-polarised): 70 s on 4 vCPUs (Intel Xeon)."]}}